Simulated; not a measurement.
{"formula": "MgCd2Br6", "space_group": "C2/m", "property": "relaxed structure and formation energy", "method": {"name": "r²SCAN+rVV10", "program": "dft", "known_error": "On layered crystals in our tests, it missed measured formation enthalpies by 0.08 eV per atom and volumes by 1.9% on average. Its competing phases and elements may have used any of our builds. Put on one zero, their energies agreed within 0.13 meV per atom in nine of ten, but about one magnetic run in fifty ended in another state."}, "notes": ["A learned potential took the relaxation's first steps, and DFT finished it. No distortion of lower symmetry was looked for, except any that an order of spins or orbitals brings, so the crystal may be unstable against one.", "The hull is built from a list of measured and predicted phases of these elements, in the same method. Most of those were relaxed by a learned potential and then loosely by DFT, which in a few left the potential's cell as it was.", "A label such as Br1 counts that element's sites, in the structure's order.", "The formation energy is relative to hcp Mg, hcp Cd and solid Br₂.", "Our list of phases has no other structure of this formula, so none was compared.", "The gap of a halide in r²SCAN+rVV10 is typically 25 to 35% too narrow, by our tests."], "structure": {"cell": {"a": 16.945, "b": 3.927, "c": 7.78, "beta": 102.07}, "sites": [["Mg", "2a", 0, 0, 0], ["Cd", "4i", 0.3342, 0, 0.6683], ["Br", "4i", 0.1619, 0, 0.0786], ["Br", "4i", 0.1664, 0, 0.5833], ["Br", "4i", 0.5016, 0, 0.7631]], "relaxed_in": "r²SCAN+rVV10", "before_relaxation": {"source": "a calculated one from the Alexandria database", "space_group": "C2/m", "cell": {"a": 18.112, "b": 3.984, "c": 8.404, "beta": 106.75}, "sites": [["Mg", "2a", 0, 0, 0], ["Cd", "4i", 0.3352, 0, 0.6671], ["Br", "4i", 0.1563, 0, 0.0916], ["Br", "4i", 0.1717, 0, 0.5718], ["Br", "4i", 0.4977, 0, 0.7769]]}}, "values": {"formation_energy_eV_per_atom": -1.264, "energy_above_hull_meV_per_atom": 5, "cohesive_energy_eV_per_atom": 2.75, "band_gap_eV": 3.62, "gap_is_direct": false, "least_direct_gap_eV": 3.76, "density_g_per_cm3": 4.78, "volume_Å3_per_atom": 28.13, "magnetic_order": "none", "dimensions_of_bonding": 2, "is_polar": false, "nearest_neighbours_Å": {"Mg–Br": 2.68, "Cd–Br": 2.77}, "neighbours": {"Mg": "6 Br (2 at 2.68 and 4 at 2.70 Å) [MgBr₆ octahedron, angles 87 to 93°]", "Cd": "6 Br (4 at 2.77 and 2 at 2.78 Å) [CdBr₆ octahedron]", "Br1": "1 Mg at 2.68 Å and 2 Cd at 2.77 Å", "Br2": "3 Cd (2 at 2.77 and 1 at 2.78 Å)", "Br3": "2 Mg at 2.70 Å and 1 Cd at 2.78 Å"}, "shortest_distances_of_other_pairs_Å": {"Mg–Cd": 3.92, "Mg–Mg": 3.93, "Cd–Cd": 3.93}, "lowest_mixture_of_other_formulas": [{"formula": "CdBr2", "space_group": "P6_3mc", "share_of_atoms": 0.667, "formation_energy_eV_per_atom": -1.048, "structure_is_from": "the Materials Project"}, {"formula": "MgBr2", "space_group": "P-3m1", "share_of_atoms": 0.333, "formation_energy_eV_per_atom": -1.71, "structure_is_from": "the Materials Project"}], "energy_above_that_mixture_meV_per_atom": 5}, "notes_on_the_results": {"notes": ["Through its 6 Br, Mg shares edges with 2 Mg and 4 Cd. Through its 6 Br, Cd shares edges with 2 Mg and 4 Cd.", "The strongest bonds, judged by their lengths, form layers, and the shortest contact between those is Br–Br at 3.87 Å.", "No moments survive from a start with parallel spins.", "The band gap is indirect, from a point near k = (1.12, 0.17, −0.34) to Γ. The least direct gap lies at Γ. Here k is in the reciprocal axes of the conventional cell."]}, "run_times": {"relaxation_and_ground_state": ["The learned potential PET-MAD, first guess at the structure, which DFT may not use (9 atoms): 12 s on 4 vCPUs (AMD EPYC).", "r²SCAN+rVV10 single point (9 atoms, 36 k-points, spin-polarised): 13 s on 4 vCPUs (Intel Xeon).", "r²SCAN+rVV10 relaxation (9 atoms, 36 k-points, 6 steps): 24 s on 4 vCPUs (Intel Xeon).", "r²SCAN+rVV10 relaxation (9 atoms, 160 k-points, 2 steps): 14 s on 16 vCPUs (Intel Xeon).", "r²SCAN+rVV10 single point with band energies (9 atoms, 36 k-points, bands at 89 k-points): 9 s on 16 vCPUs (Intel Xeon).", "r²SCAN+rVV10 single point with band energies, 2 runs (9 atoms, 36 k-points): 12 s (bands at 15 k-points) and 15 s (bands at 28 k-points) on 4 vCPUs (Intel Xeon).", "Together these used 11 vCPU-minutes."]}}